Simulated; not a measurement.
{"formula": "CaY3Zn4", "space_group": "P4/mmm", "property": "optical response and colour of a metal", "method": {"name": "r²SCAN", "program": "dft", "known_error": "In our tests on 21 metals, its reflectance near 633 nm missed the measured one by 4 percentage points in the median, but by 19 to 28 in copper, TiN and AuAl₂, and in an earlier test by 38 in VN."}, "notes": ["The spectrum is that of independent particles, without local fields or spin–orbit coupling. The free electrons' damping isn't calculated, but taken as 0.1 eV. The transitions between bands are smeared by 0.1 eV, and their lifetimes, which would smooth peaks and dips, are left out.", "A reflectance is a flat surface's at normal incidence, and the colour is that of its mirror reflection in daylight. They and ε are means over polarisations. The film is free-standing and has that mean ε, and the sunlight is AM1.5G. The sphere is far smaller than the wavelength, and a value for a range is a mean over photon energy.", "The lowest plasmon is taken as the first energy at which ε₁ rises through zero with an ε₂ under 2, or under 5 if that zero is sharp. The strongest peak of energy loss can lie far higher. Over 8 eV ε₁ often grazes zero, so the plasmon can be many eV wide, and another zero could have counted. Its energy hasn't been tested against measurement."], "structure": {"cell": {"a": 5.061, "c": 7.163}, "sites": [["Ca", "1a", 0, 0, 0], ["Y", "1b", 0, 0, 0.5], ["Y", "1c", 0.5, 0.5, 0], ["Y", "1d", 0.5, 0.5, 0.5], ["Zn", "4i", 0, 0.5, 0.2571]], "relaxed_in": "r²SCAN", "starting_structure": "a calculated one from the Alexandria database"}, "values": {"unscreened_plasma_energy_of_free_electrons_eV": 3.93, "least_unscreened_plasma_energy_over_polarisations_eV": 3.76, "polarisation_of_plasmon_and_onset": "along c", "lowest_plasmon_eV": 12.52, "interband_onset_eV": null, "reflectance_percent": {"450 nm": 50, "550 nm": 49, "633 nm": 49, "650 nm": 49}, "permittivity_at_633_nm": {"ε1": 1.8, "ε2": 16}, "interband_ε2": {"0.5 eV": 50, "0.75 eV": 24, "1 eV": 16, "1.25 eV": 11, "1.5 eV": 13, "2 eV": 16, "3 eV": 12, "5 eV": 4.5}, "colour_CIELAB": {"L*": 75, "a*": 0, "b*": -1, "C*": 1}, "sunlight_absorbed_by_an_opaque_piece_percent": 45, "daylight_through_a_10_nm_film_percent": 28, "width_of_hyperbolic_range_eV": 0.0, "absorption_of_a_small_sphere_in_water_um2_per_um3": {"400 to 700 nm": 17, "700 to 1350 nm": 8.9}, "mean_interband_ε2_from_800_to_2500_nm": 20}, "ground_state": {"method": "r²SCAN", "program": "dft", "energy_above_hull_meV_per_atom": 10, "magnetic_order": "none"}, "notes_on_the_results": {"notes": ["The free electrons' plasma energy is 3.93 eV (3.8 across c and 4.3 along c). The plasmon is given for light polarised along c, where the crystal conducts best. That polarisation's ε₁ first rises through zero at 1.41 eV, but with an ε₂ of 11 that is too damped to count as a plasmon. The lowest zero that is sharp, or has little loss, is the plasmon at 12.52 eV.", "Up to 8 eV, the mean ε₂ of the transitions between bands has local peaks of 16 at 1.9 eV and 5.3 at 6.5 eV. For light polarised along c, the ε₂ of the transitions between bands is already over 1 at 0.3 eV, the lowest energy that is looked at, so no onset is given. A clear window, in which it stays under 1 just above the plasmon, is looked for only where the plasmon lies under 5 eV.", "Between 0.5 and 5 eV, a small sphere of it in water absorbs with its most prominent peak at 1.32 eV, where its cross-section for each volume is 12 μm² per μm³ and ε is −3.7 + 11i for the polarisation that absorbs most. By 5 eV that cross-section has risen further, to 115. The sphere's plasmon needs ε₁ near −3.5 and a small ε₂."]}, "run_times": {"this_property": ["r²SCAN single point with independent-particle optics (8 atoms, 360 k-points, 180-point k-mesh for the optics, 119 bands, k·p interpolation between the k-points): 62 s on 4 vCPUs (AMD EPYC)."]}}